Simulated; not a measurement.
{"material": "A stack of MoS₂, WS₂ and WS₂, from the bottom, stacked as AbA CaC AcA", "series": ["A stack of MoS₂, WS₂ and WS₂, from the bottom: the stacking changes"], "method": "Plane-wave PAW DFT in VASP, with static nuclei and a dipole correction, for a free-standing stack. It's relaxed in r²SCAN+rVV10 at 380 eV and 12×12 k-points, and again in each of rev-vdW-DF2, optB86b-vdW and LDA, on that method's own lattice. The layers are strained to one lattice, at which their tensions cancel, so there is no moiré. HSE06-D3(BJ) gives single points on the r²SCAN+rVV10 structures, at 350 eV and 9×9 k-points. Levels are generalised Kohn–Sham ones, on the mesh and the lines of symmetry, or for HSE06 on its mesh and at the main method's edges and valleys. Spin–orbit coupling is left out unless it's named, and starts with spin were tried in r²SCAN+rVV10. Each layer's type of structure is assumed, and it may never have been made in that form. The stacking is chosen, and keeps its threefold symmetry. It needn't be the lowest. The FFT grids are set by hand, so that compared runs share them, and VASP warns wherever one is under its accurate size.", "definitions": "A stacking's letters are its planes' sites from the bottom, with capitals for the anions and a space between layers. Two layers are parallel if the sites run the same way from the first plane of each to its second. The binding energy is against the layers alone on the same lattice, per area of one interface, and a spacing is between the facing planes of atoms. The potential's step is the electrostatic potential in the vacuum above less that below, and so is positive where the dipole points up. An electron's vacuum level is that much higher below than above. The polarisation is the dipole per area, which is ε₀ times the step. The moved electrons are those that cross the middle of a gap as the layers are put together.", "known_errors": ["Against measurements, r²SCAN+rVV10's mean absolute error, as a share of their mean, is 16% for the steps of BN's and four dichalcogenides' parallel stacks of 2 to 6 layers (chiefly Wang et al., arXiv:2108.07659, and Cao et al., arXiv:2407.20303; 14 values, mostly too low; 18% in changes between like cases, with 13 of 16 the right way; mark met); 0.3% for hexagonal layers' lattice constants, against their bulk crystals' (11 values, mostly too high; 2.2% in changes between like cases, with 53 of 53 the right way; mark met); 1.6% for the distances between layers' middles, against their bulk crystals' (13 values, mostly too high; 3.4% in changes between like cases, with 67 of 67 the right way; mark met). The marks are our own, and were set beforehand.", "r²SCAN+rVV10's steps are 10% off measured ones in bilayers and 20% in thicker stacks, for BN and dichalcogenides. It puts MoS₂'s above those of WS₂, MoSe₂ and WSe₂, where the one study of all four puts it lowest.", "The LDA has no long-range dispersion. Its binding energies in an early sample of bilayers differ from r²SCAN+rVV10's by 34% (144 cases, mostly below, and 50% at worst).", "Band edges and gaps weren't checked against measurements. These methods' gaps, HSE06's included, are usually under a free layer's quasiparticle gap."], "layers": [{"layer": "MoS₂", "structure": "trigonal prismatic (H)", "r²SCAN+rVV10": {"own_lattice_constant_A": 3.171, "strain_percent": 0.05, "size_of_its_own_step_V": 0.0}}, {"layer": "WS₂", "structure": "trigonal prismatic (H)", "r²SCAN+rVV10": {"own_lattice_constant_A": 3.173, "strain_percent": -0.02, "size_of_its_own_step_V": 0.0}}], "each_layer_against_the_one_below": ["parallel", "antiparallel"], "lattice_constant_A": {"r²SCAN+rVV10": 3.173, "rev-vdW-DF2": 3.168, "optB86b-vdW": 3.166, "LDA": 3.127}, "binding_energy_meV_per_A2": {"r²SCAN+rVV10": 22.19, "LDA": 12.56}, "spacings_from_the_bottom_A": {"r²SCAN+rVV10": [3.111, 3.135], "rev-vdW-DF2": [3.032, 3.058], "optB86b-vdW": [3.051, 3.077], "LDA": [2.912, 2.948]}, "potential's_step_mV": {"r²SCAN+rVV10": 87.1, "rev-vdW-DF2": 98.5, "optB86b-vdW": 93.6, "LDA": 123.9, "HSE06-D3(BJ)": 74.3}, "methods_agree_on_its_sign": "yes", "polarisation_pC_per_m": {"r²SCAN+rVV10": 0.771, "rev-vdW-DF2": 0.872, "optB86b-vdW": 0.829, "LDA": 1.097, "HSE06-D3(BJ)": 0.658}, "electrons_moved_up_across_each_gap_1e12_per_cm2": {"r²SCAN+rVV10": [-2.74, 0.07]}, "gap_eV": {"r²SCAN+rVV10": 1.112, "rev-vdW-DF2": 1.107, "rev-vdW-DF2 with spin–orbit coupling": 1.074, "optB86b-vdW": 1.13, "LDA": 1.043, "HSE06": 1.479}, "valence_and_conduction_edges_against_the_vacuum_above_eV": {"r²SCAN+rVV10": [-5.419, -4.308], "rev-vdW-DF2": [-5.445, -4.338], "rev-vdW-DF2 with spin–orbit coupling": [-5.439, -4.365], "optB86b-vdW": [-5.418, -4.288], "LDA": [-5.358, -4.315], "HSE06": [-5.632, -4.153]}, "their_places": {"r²SCAN+rVV10": ["Γ, with 17%, 60% and 23% on the layers from the bottom", "K, with 100%, 0% and 0% on the layers from the bottom"], "rev-vdW-DF2 with spin–orbit coupling": ["Γ, with 19%, 60% and 21% on the layers from the bottom", "0.53 of the way from Γ to K, with 42%, 48% and 10% on the layers from the bottom"], "HSE06": ["Γ, with 16%, 60% and 24% on the layers from the bottom", "K, with 100%, 0% and 0% on the layers from the bottom"]}, "r²SCAN+rVV10_structure": {"cell_A": [[2.7476, -1.5863, 0.0], [2.7476, 1.5863, 0.0], [0.0, 0.0, 30.0]], "fractional_positions": {"S": "0.0000 0.0000 0.2398; 0.0000 0.0000 0.3436; 0.6667 0.6667 0.4473; 0.6667 0.6667 0.5517; 0.0000 0.0000 0.6562; 0.0000 0.0000 0.7605", "Mo": "0.3333 0.3333 0.2917", "W": "0.0000 0.0000 0.4995; 0.6667 0.6667 0.7084"}}, "run_times": ["r²SCAN+rVV10 relaxation in VASP, 8 runs (3 atoms): 62 to 117 s each on 8 vCPUs (AMD EPYC, Intel Xeon).", "r²SCAN+rVV10 relaxation in VASP, 5 runs (3 to 9 atoms): 91 to 545 s each on 16 vCPUs (AMD EPYC).", "r²SCAN+rVV10 single point and bands in VASP (9 atoms): 394 s on 16 vCPUs (Intel Xeon).", "rev-vdW-DF2 relaxation in VASP, 11 runs (3 to 9 atoms): 29 to 265 s each on 8 vCPUs (AMD EPYC, Intel Xeon).", "rev-vdW-DF2 single point and bands in VASP (9 atoms): 193 s on 16 vCPUs (AMD EPYC).", "rev-vdW-DF2 single point and bands with spin–orbit coupling in VASP (9 atoms): 280 s on 32 vCPUs (Intel Xeon).", "optB86b-vdW relaxation in VASP, 11 runs (3 to 9 atoms): 37 to 267 s each on 8 vCPUs (AMD EPYC, Intel Xeon).", "optB86b-vdW single point and bands in VASP (9 atoms): 139 s on 16 vCPUs (Intel Xeon).", "LDA relaxation in VASP, 11 runs (3 to 9 atoms): 23 to 238 s each on 8 vCPUs (AMD EPYC).", "LDA single point and bands in VASP (9 atoms): 161 s on 16 vCPUs (AMD EPYC).", "r²SCAN+rVV10 single points with spin in VASP (9 atoms): 474 s on 16 vCPUs (AMD EPYC).", "r²SCAN+rVV10 single points of the layers, together and alone, in VASP (9 atoms): 230 s on 16 vCPUs (AMD EPYC).", "HSE06-D3(BJ) single point in VASP (9 atoms): 3,555 s on 32 vCPUs (Intel Xeon)."]}